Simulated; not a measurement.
{"formula": "C6H8AgIN2", "space_group": "P-1", "property": "refractive index and optical absorption", "method": {"name": "r²SCAN+rVV10 by independent particles, moved to HSE06's gap, without excitons, local fields, phonons or spin–orbit coupling", "program": "dft", "known_error": "In our tests on 54 crystals with direct gaps over 1.2 eV, it missed the refractive index measured below the gap by 3% on average, while Abbe numbers were about a quarter too high, and absorption near the edge was often only half the measured."}, "notes": ["Local fields would lower the index and the absorption most for light polarised perpendicular to its chains. If p, d or f levels of I form a band edge, spin–orbit coupling mixes them, which can brighten a weak or forbidden transition, though not one that parity forbids, and can shrink the spread between polarisations.", "The onsets share the error of HSE06's gap. In our tests on 80 compounds of Cu or Ag, HSE06 missed the measured gap by 0.35 eV on average, and was usually too narrow.", "Coordinates of k are in the reciprocal axes of the conventional cell.", "The remaining notes are on the crystal's structure and ground state.", "r²SCAN+rVV10 puts Cu's and Ag's filled d levels too high, so such a compound's gap is typically 0.6 to 1.1 eV too narrow, and can close."], "caution": "Some of these results are doubtful; see the notes after them.", "values": {"refractive_index_at_long_wavelengths": 1.87, "electronic_permittivity": 3.5, "refractive_index_at_589_nm": 1.93, "refractive_index_at_589_nm_by_polarisation": {"at 46° from a": 1.81, "at 47° from c": 1.97, "at 45° from a": 2.0}, "birefringence_at_long_wavelengths": 0.179, "birefringence_at_589_nm": 0.196, "abbe_number": 20, "onset_of_direct_absorption_at_1_per_μm_eV": 3.44, "onset_above_band_gap_eV": 0.01, "onset_of_direct_absorption_at_10_per_μm_eV": 4.35, "direct_absorption_at_589_nm_per_μm": 0, "efficiency_of_an_ideal_solar_cell_0.5_μm_thick_by_direct_absorption_percent": 1.1}, "structure": {"cell": {"a": 4.496, "b": 9.459, "c": 10.604, "alpha": 111.92, "beta": 94.2, "gamma": 96.03}, "sites": [["Ag", "2i", 0.2349, 0.028, 0.4236], ["C", "2i", 0.1583, 0.2194, 0.1358], ["C", "2i", 0.3073, 0.3448, 0.2474], ["C", "2i", 0.3807, 0.6007, 0.9064], ["C", "2i", 0.4596, 0.7807, 0.1565], ["C", "2i", 0.4576, 0.563, 0.7745], ["C", "2i", 0.4592, 0.2709, -0.0126], ["N", "2i", 0.2308, 0.1821, 0.0085], ["N", "2i", 0.3325, 0.9263, 0.197], ["H", "2i", -0.0299, 0.1456, 0.1483], ["H", "2i", 0.1427, 0.9114, 0.1309], ["H", "2i", 0.1961, 0.5323, 0.9272], ["H", "2i", 0.238, 0.3694, 0.3482], ["H", "2i", 0.2956, 0.6935, 0.1671], ["H", "2i", 0.335, 0.4639, 0.6901], ["H", "2i", 0.3401, 0.2026, 0.7712], ["H", "2i", 0.4835, 1.0082, 0.187], ["I", "2i", 0.1854, 0.7631, 0.496]], "relaxed_in": "r²SCAN+rVV10", "starting_structure": "a measured one from the Crystallography Open Database"}, "ground_state": {"method": "r²SCAN+rVV10", "program": "dft", "energy_above_hull_meV_per_atom": 175, "magnetic_order": "none"}, "notes_on_the_results": {"notes": ["Every transition is moved up by 0.81 eV, which makes the least direct gap 3.44 eV, as in HSE06. That is also its band gap, to within 0.02 eV.", "The transition across r²SCAN+rVV10's least direct gap, at a point near k = (0, 0.21, 0.03), is weak: its Kane energy 2|p|²/m is 0.29 eV, as a mean over polarisations. The first transition at that point whose mean Kane energy is 1 eV or more lies 2.24 eV higher.", "Some polarisation reaches 1 per μm at 3.44 eV, and at 3.83 eV all of them do, a spread of 0.39 eV. The first polarisation lies at 7° from a and the last at 11° from b, 68° apart. In between, the strongest absorption falls back to 0.95 per μm, at 3.74 eV.", "Up to 10 eV, the mean ε₂, smoothed, has peaks of 5.3 at 6.4 eV and 2.9 at 8.6 eV.", "Spin–orbit coupling, which is left out, narrows the least direct gap by 0.12 eV, and may move the onsets by as much.", "The remaining notes are on the crystal's structure and ground state.", "The crystal's relaxation moved far from the starting structure.", "Its volume ends 7% smaller and its cell's b ends 8% shorter than in the measured structure from which it began. The calculation leaves out thermal and zero-point expansion."]}, "run_times": {"this_property": ["HSE06 single point with band energies (36 atoms, 30 k-points, bands at 8 k-points): 37 s on 32 vCPUs (AMD EPYC).", "r²SCAN+rVV10 single point with independent-particle optics, 2 runs (36 atoms, 60 k-points): 23 s (1 k-point for the optics, 53 empty bands) and 5.4 min (95 empty bands) on 16 vCPUs (AMD EPYC).", "Together these used 1.9 vCPU-hours."]}}